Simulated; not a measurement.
{"formula": "LaPd2PtSi", "space_group": "P4mm", "property": "electric field gradients and quadrupole couplings", "method": {"name": "r²SCAN", "program": "our DFT code", "known_error": "These runs use's own PAW data, which differ from the ground state's."}, "notes": ["The gradients are for atoms at rest. Vzz is the tensor's principal value of largest size. A coupling is the size of eQVzz/h, for the isotope's tabulated quadrupole moment Q (Stone, IAEA, INDC(NDS)-0833, 2021).", "Spin–orbit coupling is left out, which can move the gradients at and beside Pt. In our tests it moved some heavy elements' by next to nothing, and Bi's in Bi₂Se₃ by over half.", "We haven't compared a gradient at Pt with measurement, so the known error doesn't cover it."], "caution": "Some of these results are doubtful; see the notes after them.", "values": {"sites": {"La": {"Vzz_1e21_V_per_m2": 1.97, "asymmetry": 0.0, "isotope": "139La", "quadrupole_coupling_size_MHz": 9.82, "highest_NQR_line_MHz": 2.1}, "Pd": {"Vzz_1e21_V_per_m2": 2.56, "asymmetry": 0.38, "isotope": "105Pd", "quadrupole_coupling_size_MHz": 40.8, "highest_NQR_line_MHz": 11.9}, "Pt": {"Vzz_1e21_V_per_m2": -31.8, "asymmetry": 0.0, "Vzz_axis": "along c (towards a neighbouring Si)"}, "Si": {"Vzz_1e21_V_per_m2": -1.18, "asymmetry": 0.0}}}, "structure": {"cell": {"a": 4.18, "c": 5.397}, "sites": [["La", "1a", 0, 0, 0], ["Pd", "2c", 0.5, 0, 0.4922], ["Pt", "1b", 0.5, 0.5, 0.1414], ["Si", "1b", 0.5, 0.5, 0.7086]], "relaxed_in": "r²SCAN", "starting_structure": "a calculated one, made by putting other elements into a structure from the Materials Project or the Crystallography Open Database and relaxing it with the learned potential PET-OMat"}, "ground_state": {"method": "r²SCAN", "program": "our DFT code", "energy_above_hull_meV_per_atom": 0, "magnetic_order": "none"}, "notes_on_the_results": {"notes": ["By Löwdin's projections in our DFT code, Pt's d orbitals hold 9.03 electrons, and dxy + dx²−y² − (dxz + dyz)/2 − dz² is +0.10, with z along the axis of Vzz. These counts move charge from anions to cations, so they compare only between sites with like neighbours, and to about 0.03 electron. A positive imbalance makes Vzz more positive, but uneven p orbitals, which aren't counted, often outweigh it.", "The gradient at Pd and Pt is what is left of large parts that cancel. In our repeats of gradients over 0.3 × 10²¹ V/m² that passed our other checks, our DFT code's and VASP's sizes differed by over a quarter at 3 of 36 sites of Pd.", "At La, Pd and Si, a coarser mesh of k-points may change the gradient by up to a quarter, or by 0.04 × 10²¹ V/m² where it is small."]}, "run_times": {"this_property": ["Our DFT code, r²SCAN single point with electric field gradients (5 atoms, 4,000 k-points): 88 s on 4 vCPUs (Intel Xeon).", "Our DFT code, r²SCAN single point with electric field gradients on a coarser k-mesh as a check (5 atoms, 1,936 k-points): 25 s on 4 vCPUs (Intel Xeon).", "Our DFT code, r²SCAN single point (5 atoms, 864 k-points): 19 s on 4 vCPUs (AMD EPYC).", "Together these used 8.8 vCPU-minutes."]}}